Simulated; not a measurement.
{"series": "Quadrupole couplings: oxygen vacancies in amorphous In–Ga–Zn oxide (In:Ga:Zn = 3:1:2)", "what_changes": "the site", "about": "These values are gathered from the members' own records, and the series may have further members that aren't given here. A pair of members is compared in the methods that have both. The methods disagree on it if two put it in opposite orders, each by more than any stated margin, and it's otherwise too close to tell if one is within that margin. Signs are counted likewise. A percentage is null where the mean size is within the margin. Agreement between methods doesn't show that they're right.", "quantities": [{"quantity": "the size of ¹¹⁵In's C_Q at a metal with a share of the trapped electrons at charge 0, in MHz", "methods_and_checks": ["Plane-wave PAW DFT in VASP 6.6.1, with the potentials In_d, Ga_d_GW, Zn, O and H, at 450 eV, in a periodic amorphous cell of about 72 metal atoms, made self-consistent at the one k-point (¼, ¼, ¼). Each run begins with a rough one in PBEsol, which in a charged cell gives a BRMIX warning, as it starts from neutral atoms. Every run is a single point at a structure that r²SCAN relaxed in our DFT code, in a cell that a learned potential had quenched. A defect's structure is a minimum from a search about one site. It needn't be the lowest there, nor its charge the stable one. The cell has one defect for about 100 O, and a uniform background cancels any charge. Its O are matched to the perfect film's by the least movement, which also names any vacant site, and a distance from the defect is from the nearest of that site and its H. r²SCAN and LAK are meta-GGAs, and HSE06 is a screened hybrid. A quadrupole coupling, as NMR sees it, is C_Q = eQV_zz/h, where V_zz is the largest principal value in size of the electric field gradient at the nucleus, with the atoms at rest and no spin. η is that tensor's asymmetry, from 0 to 1, and near 1 the sign of C_Q means little. Q is 2.85783 for ²H, −25.58 for ¹⁷O, 772 for ¹¹⁵In, 107 for ⁷¹Ga and 122 for ⁶⁷Zn, in mb (Pyykkö, Mol. Phys. 116, 1328, 2018), the last good to 8%. The cores are frozen, so their polarisation is left out. The atoms described are any H, any hydroxyl's O, the nearest metal to any H on metal and, where electrons are trapped, the nearby metal or pair of metals whose spheres gain most s electrons in r²SCAN. Beside an H, those must also match the metals that hold the electrons in our DFT code. If that leaves no O or no metal, the most changed one is added, which is that within 4 Å whose 1s level the defect moves most, up or down. In, Ga and Zn count as bonded to O within 2.65, 2.35 and 2.5 Å, and to H within 2.45, 2.2 and 2.25, and H to O within 1.3. Against PySCF's r²SCAN with all electrons in 11 small molecules, the gradients at In, Ga and Zn were on average 10 to 12% too small with the usual potentials, and 2 to 4% with semicore ones, which free the next s and p shells. With either they were about 4% too small at O, and 3% too large at H. In four cells of amorphous InGaZnO₄, semicore potentials raised In's by 10%, Ga's by 9% and Zn's by 4%. No value here is corrected for that. In five defects' cells with the usual potentials, a cutoff of 600 eV or four k-points moved an element's in r²SCAN by under 1% on average. No larger cell was tried, and no second code has repeated a film. Against seven measured couplings of Zn, Ga and O in crystalline oxides and hydroxides, r²SCAN's median miss was 20%, which misses our bar of 15%, LAK's 20% and HSE06's 18%. r²SCAN's were 20 to 26% too small at three Ga, 43% at the one Zn, and up to 17% too large at three O. With semicore potentials, which we tried afterwards, its median miss was 18%. We found none at In or H, or in a film."], "members": [{"note": "Its form is shallow in r²SCAN, and may ionise in a larger cell.", "r²SCAN": 146.0, "LAK": 154.0, "HSE06": 159.0}, {"note": "Its form is shallow in r²SCAN, and may ionise in a larger cell.", "r²SCAN": 266.0, "LAK": 270.0, "HSE06": 284.0}, {"member": "cell 1, site 120, In 34 (4 O)", "note": "Its form is shallow in r²SCAN, and may ionise in a larger cell.", "r²SCAN": 217.0, "LAK": 230.0, "HSE06": 241.0}, {"member": "cell 2, site 140, In 0 (3 O)", "note": "Its form is shallow in r²SCAN, and may ionise in a larger cell.", "r²SCAN": 417.0, "LAK": 428.0, "HSE06": 451.0}, {"note": "Its form leaves a lasting rearrangement of the film."}, {"note": "Its form is shallow in r²SCAN, and may ionise in a larger cell.", "r²SCAN": 105.0, "LAK": 109.0}, {"note": "Its form is shallow in r²SCAN, and may ionise in a larger cell. Its form leaves a lasting rearrangement of the film.", "r²SCAN": 212.0, "LAK": 221.0, "HSE06": 231.0}, {"note": "Its form is shallow in r²SCAN, and may ionise in a larger cell. Its form leaves a lasting rearrangement of the film.", "r²SCAN": 247.0, "LAK": 236.0, "HSE06": 257.0}, {"member": "cell 3, site 135, In 14 (4 O)", "r²SCAN": 273.0, "LAK": 283.0, "HSE06": 296.0}, {"member": "cell 3, site 78, In 32 (5 O)"}, {"member": "cell 3, site 82, In 19 (5 O)", "r²SCAN": 96.0, "LAK": 100.0, "HSE06": 104.0}, {"member": "cell 3, site 82, In 26 (5 O)", "r²SCAN": 177.0, "LAK": 184.0}, {"note": "Its form leaves a lasting rearrangement of the film."}, {"member": "cell 4, site 155, In 8 (4 O)", "note": "Its form is shallow in r²SCAN, and may ionise in a larger cell.", "r²SCAN": 219.0, "LAK": 234.0, "HSE06": 242.0}, {"member": "cell 4, site 73, In 24 (3 O)", "note": "Its form leaves a lasting rearrangement of the film.", "r²SCAN": 562.0, "LAK": 571.0, "HSE06": 593.0}, {"member": "cell 4, site 73, In 3 (5 O)", "note": "Its form leaves a lasting rearrangement of the film.", "r²SCAN": 117.0, "LAK": 134.0, "HSE06": 128.0}, {"member": "cell 5, site 79, In 8 (3 O)", "note": "Its form is shallow in r²SCAN, and may ionise in a larger cell.", "r²SCAN": 302.0, "LAK": 300.0, "HSE06": 314.0}, {"member": "cell 5, site 82, In 13 (5 O)", "r²SCAN": 116.0, "LAK": 133.0, "HSE06": 125.0}, {"member": "cell 5, site 82, In 25 (4 O)", "r²SCAN": 110.0, "LAK": 120.0, "HSE06": 119.0}, {"member": "cell 5, site 86, In 10 (4 O)", "note": "Its form leaves a lasting rearrangement of the film."}, {"r²SCAN": 277.0, "LAK": 290.0, "HSE06": 298.0}, {"member": "cell 6, site 90, In 26 (4 O)", "LAK": 149.0, "HSE06": 153.0}, {"member": "cell 6, site 90, In 9 (4 O)", "r²SCAN": 140.0, "LAK": 126.0}, {"note": "Its form leaves a lasting rearrangement of the film."}, {"note": "Its form leaves a lasting rearrangement of the film."}, {"member": "cell 7, site 112, In 22 (5 O)", "note": "Its form is shallow in r²SCAN, and may ionise in a larger cell.", "r²SCAN": 241.0, "LAK": 245.0, "HSE06": 258.0}, {"member": "cell 7, site 112, In 3 (3 O)", "note": "Its form is shallow in r²SCAN, and may ionise in a larger cell.", "r²SCAN": 224.0, "LAK": 200.0, "HSE06": 217.0}, {"member": "cell 7, site 76, In 0 (4 O)"}]}, {"quantity": "the size of ¹⁷O's C_Q at the most changed O within 4 Å at charge 0, in MHz", "methods_and_checks": ["Plane-wave PAW DFT in VASP 6.6.1, with the potentials In_d, Ga_d_GW, Zn, O and H, at 450 eV, in a periodic amorphous cell of about 72 metal atoms, made self-consistent at the one k-point (¼, ¼, ¼). Each run begins with a rough one in PBEsol, which in a charged cell gives a BRMIX warning, as it starts from neutral atoms. Every run is a single point at a structure that r²SCAN relaxed in our DFT code, in a cell that a learned potential had quenched. A defect's structure is a minimum from a search about one site. It needn't be the lowest there, nor its charge the stable one. The cell has one defect for about 100 O, and a uniform background cancels any charge. Its O are matched to the perfect film's by the least movement, which also names any vacant site, and a distance from the defect is from the nearest of that site and its H. r²SCAN and LAK are meta-GGAs, and HSE06 is a screened hybrid. A quadrupole coupling, as NMR sees it, is C_Q = eQV_zz/h, where V_zz is the largest principal value in size of the electric field gradient at the nucleus, with the atoms at rest and no spin. η is that tensor's asymmetry, from 0 to 1, and near 1 the sign of C_Q means little. Q is 2.85783 for ²H, −25.58 for ¹⁷O, 772 for ¹¹⁵In, 107 for ⁷¹Ga and 122 for ⁶⁷Zn, in mb (Pyykkö, Mol. Phys. 116, 1328, 2018), the last good to 8%. The cores are frozen, so their polarisation is left out. The atoms described are any H, any hydroxyl's O, the nearest metal to any H on metal and, where electrons are trapped, the nearby metal or pair of metals whose spheres gain most s electrons in r²SCAN. Beside an H, those must also match the metals that hold the electrons in our DFT code. If that leaves no O or no metal, the most changed one is added, which is that within 4 Å whose 1s level the defect moves most, up or down. In, Ga and Zn count as bonded to O within 2.65, 2.35 and 2.5 Å, and to H within 2.45, 2.2 and 2.25, and H to O within 1.3. Against PySCF's r²SCAN with all electrons in 11 small molecules, the gradients at In, Ga and Zn were on average 10 to 12% too small with the usual potentials, and 2 to 4% with semicore ones, which free the next s and p shells. With either they were about 4% too small at O, and 3% too large at H. In four cells of amorphous InGaZnO₄, semicore potentials raised In's by 10%, Ga's by 9% and Zn's by 4%. No value here is corrected for that. In five defects' cells with the usual potentials, a cutoff of 600 eV or four k-points moved an element's in r²SCAN by under 1% on average. No larger cell was tried, and no second code has repeated a film. Against seven measured couplings of Zn, Ga and O in crystalline oxides and hydroxides, r²SCAN's median miss was 20%, which misses our bar of 15%, LAK's 20% and HSE06's 18%. r²SCAN's were 20 to 26% too small at three Ga, 43% at the one Zn, and up to 17% too large at three O. With semicore potentials, which we tried afterwards, its median miss was 18%. We found none at In or H, or in a film."], "members": [{"note": "Its form is shallow in r²SCAN, and may ionise in a larger cell.", "r²SCAN": 1.83, "LAK": 1.85, "HSE06": 1.88}, {"member": "cell 1, site 120, O 107 (InZn3)", "note": "Its form is shallow in r²SCAN, and may ionise in a larger cell.", "r²SCAN": 2.41, "LAK": 2.26, "HSE06": 2.45}, {"member": "cell 1, site 154, O 96 (In2Ga)", "r²SCAN": 3.83, "LAK": 3.61, "HSE06": 4.04}, {"member": "cell 2, site 140, O 78 (In2Ga2)", "note": "Its form is shallow in r²SCAN, and may ionise in a larger cell.", "r²SCAN": 5.09, "LAK": 4.8, "HSE06": 5.29}, {"note": "Its form leaves a lasting rearrangement of the film.", "r²SCAN": 0.3}, {"note": "Its form is shallow in r²SCAN, and may ionise in a larger cell.", "r²SCAN": 4.17, "LAK": 3.97, "HSE06": 4.4}, {"note": "Its form is shallow in r²SCAN, and may ionise in a larger cell. Its form leaves a lasting rearrangement of the film.", "r²SCAN": 3.26, "LAK": 3.02, "HSE06": 3.35}, {"member": "cell 3, site 135, O 106 (InGaZn2)", "r²SCAN": 2.55, "LAK": 2.44, "HSE06": 2.71}, {"member": "cell 3, site 78, O 109 (InGaZn2)", "r²SCAN": 3.2, "LAK": 2.98, "HSE06": 3.14}, {"member": "cell 3, site 82, O 124 (In4)", "r²SCAN": 3.51, "LAK": 3.18, "HSE06": 3.72}, {"note": "Its form leaves a lasting rearrangement of the film.", "r²SCAN": 3.69, "LAK": 3.49, "HSE06": 3.77}, {"member": "cell 4, site 155, O 123 (In3Ga)", "note": "Its form is shallow in r²SCAN, and may ionise in a larger cell.", "r²SCAN": 2.23, "LAK": 2.15, "HSE06": 2.54}, {"member": "cell 4, site 73, O 87 (In3Zn)", "note": "Its form leaves a lasting rearrangement of the film.", "r²SCAN": 2.29, "LAK": 2.1, "HSE06": 2.44}, {"r²SCAN": 6.06, "LAK": 5.73, "HSE06": 6.25}, {"member": "cell 5, site 79, O 159 (In2Zn2)", "note": "Its form is shallow in r²SCAN, and may ionise in a larger cell.", "r²SCAN": 3.05, "LAK": 2.88, "HSE06": 3.19}, {"member": "cell 5, site 82, O 133 (In3Zn)", "r²SCAN": 2.52, "LAK": 2.44, "HSE06": 2.69}, {"member": "cell 5, site 86, O 122 (In3)", "note": "Its form leaves a lasting rearrangement of the film.", "r²SCAN": 4.29, "LAK": 3.96, "HSE06": 4.54}, {"r²SCAN": 4.31, "LAK": 3.98, "HSE06": 4.53}, {"member": "cell 6, site 90, O 117 (InGaZn2)", "r²SCAN": 3.41, "LAK": 3.26, "HSE06": 3.51}, {"note": "Its form leaves a lasting rearrangement of the film.", "r²SCAN": 2.21, "LAK": 2.04, "HSE06": 2.22}, {"member": "cell 7, site 112, O 130 (InGa2Zn)", "note": "Its form is shallow in r²SCAN, and may ionise in a larger cell.", "r²SCAN": 3.51, "LAK": 3.28, "HSE06": 3.69}, {"r²SCAN": 2.29, "LAK": 2.13, "HSE06": 2.41}, {"r²SCAN": 4.72, "LAK": 4.46, "HSE06": 4.93}]}, {"quantity": "the size of ¹⁷O's C_Q at the most changed O within 4 Å at charge +2, in MHz", "methods_and_checks": ["Plane-wave PAW DFT in VASP 6.6.1, with the potentials In_d, Ga_d_GW, Zn, O and H, at 450 eV, in a periodic amorphous cell of about 72 metal atoms, made self-consistent at the one k-point (¼, ¼, ¼). Each run begins with a rough one in PBEsol, which in a charged cell gives a BRMIX warning, as it starts from neutral atoms. Every run is a single point at a structure that r²SCAN relaxed in our DFT code, in a cell that a learned potential had quenched. A defect's structure is a minimum from a search about one site. It needn't be the lowest there, nor its charge the stable one. The cell has one defect for about 100 O, and a uniform background cancels any charge. Its O are matched to the perfect film's by the least movement, which also names any vacant site, and a distance from the defect is from the nearest of that site and its H. r²SCAN and LAK are meta-GGAs, and HSE06 is a screened hybrid. A quadrupole coupling, as NMR sees it, is C_Q = eQV_zz/h, where V_zz is the largest principal value in size of the electric field gradient at the nucleus, with the atoms at rest and no spin. η is that tensor's asymmetry, from 0 to 1, and near 1 the sign of C_Q means little. Q is 2.85783 for ²H, −25.58 for ¹⁷O, 772 for ¹¹⁵In, 107 for ⁷¹Ga and 122 for ⁶⁷Zn, in mb (Pyykkö, Mol. Phys. 116, 1328, 2018), the last good to 8%. The cores are frozen, so their polarisation is left out. The atoms described are any H, any hydroxyl's O, the nearest metal to any H on metal and, where electrons are trapped, the nearby metal or pair of metals whose spheres gain most s electrons in r²SCAN. Beside an H, those must also match the metals that hold the electrons in our DFT code. If that leaves no O or no metal, the most changed one is added, which is that within 4 Å whose 1s level the defect moves most, up or down. In, Ga and Zn count as bonded to O within 2.65, 2.35 and 2.5 Å, and to H within 2.45, 2.2 and 2.25, and H to O within 1.3. Against PySCF's r²SCAN with all electrons in 11 small molecules, the gradients at In, Ga and Zn were on average 10 to 12% too small with the usual potentials, and 2 to 4% with semicore ones, which free the next s and p shells. With either they were about 4% too small at O, and 3% too large at H. In four cells of amorphous InGaZnO₄, semicore potentials raised In's by 10%, Ga's by 9% and Zn's by 4%. No value here is corrected for that. In five defects' cells with the usual potentials, a cutoff of 600 eV or four k-points moved an element's in r²SCAN by under 1% on average. No larger cell was tried, and no second code has repeated a film. Against seven measured couplings of Zn, Ga and O in crystalline oxides and hydroxides, r²SCAN's median miss was 20%, which misses our bar of 15%, LAK's 20% and HSE06's 18%. r²SCAN's were 20 to 26% too small at three Ga, 43% at the one Zn, and up to 17% too large at three O. With semicore potentials, which we tried afterwards, its median miss was 18%. We found none at In or H, or in a film."], "members": [{"note": "Its form lies over another that a wider search found at its site."}, {"member": "cell 1, site 120, O 107 (InZn3)", "r²SCAN": 2.66, "LAK": 2.45, "HSE06": 2.83}, {"member": "cell 1, site 154, O 96 (In2Ga)", "r²SCAN": 3.81, "LAK": 3.46, "HSE06": 4.08}, {"member": "cell 1, site 99, O 164 (In2Zn2)", "r²SCAN": 2.49, "LAK": 2.43, "HSE06": 2.56}, {"member": "cell 2, site 140, O 87 (In2GaZn)", "note": "Its form leaves a lasting rearrangement of the film. Its form lies over another that a wider search found at its site.", "r²SCAN": 1.97, "LAK": 1.86, "HSE06": 2.09}, {"note": "Its form leaves a lasting rearrangement of the film.", "r²SCAN": 3.06, "LAK": 2.82, "HSE06": 3.22}, {"note": "Its form leaves a lasting rearrangement of the film.", "r²SCAN": 3.74, "LAK": 3.53, "HSE06": 3.94}, {"note": "Its form leaves a lasting rearrangement of the film.", "r²SCAN": 3.63, "LAK": 3.31, "HSE06": 3.88}, {"LAK": 4.06, "HSE06": 4.64}, {"member": "cell 3, site 135, O 124 (In3)", "r²SCAN": 5.63, "LAK": 5.16, "HSE06": 5.94}, {"member": "cell 3, site 78, O 106 (InGaZn2)", "r²SCAN": 2.51, "LAK": 2.41, "HSE06": 2.58}, {"member": "cell 3, site 82, O 80 (In2Ga)", "r²SCAN": 4.63, "LAK": 4.47, "HSE06": 4.79}, {"r²SCAN": 4.82, "LAK": 4.49, "HSE06": 5.05}, {"note": "Its form leaves a lasting rearrangement of the film.", "r²SCAN": 2.66, "LAK": 2.61, "HSE06": 2.69}, {"member": "cell 4, site 155, O 124 (In3Zn)", "r²SCAN": 2.26, "LAK": 2.19, "HSE06": 2.31}, {"member": "cell 4, site 73, O 87 (In2Zn)", "note": "Its form leaves a lasting rearrangement of the film.", "r²SCAN": 5.26, "LAK": 4.75, "HSE06": 5.54}, {"note": "Its form leaves a lasting rearrangement of the film.", "r²SCAN": 6.18, "LAK": 5.76, "HSE06": 6.38}, {"member": "cell 5, site 79, O 159 (In2Zn2)", "r²SCAN": 2.43, "LAK": 2.36, "HSE06": 2.56}, {"member": "cell 5, site 82, O 109 (In2GaZn)", "r²SCAN": 3.83, "LAK": 3.73, "HSE06": 3.96}, {"member": "cell 5, site 86, O 94 (In2Zn2)", "note": "Its form leaves a lasting rearrangement of the film.", "r²SCAN": 3.22, "LAK": 3.14, "HSE06": 3.37}, {"r²SCAN": 2.33, "LAK": 2.18, "HSE06": 2.44}, {"member": "cell 6, site 90, O 117 (InGaZn2)", "r²SCAN": 3.48, "LAK": 3.27, "HSE06": 3.62}, {"member": "cell 6, site 94, O 96 (In3Ga)", "note": "Its form leaves a lasting rearrangement of the film.", "r²SCAN": 2.04, "LAK": 1.88, "HSE06": 2.2}, {"member": "cell 6, site 99, O 128 (In2Zn2)", "r²SCAN": 1.07, "LAK": 1.03, "HSE06": 1.17}, {"LAK": 3.74, "HSE06": 4.03}, {"member": "cell 7, site 112, O 130 (In2GaZn)", "r²SCAN": 3.53, "LAK": 3.24, "HSE06": 3.78}, {"note": "Its form relaxes to another structure in HSE06.", "r²SCAN": 3.49, "LAK": 3.35, "HSE06": 3.58}, {"member": "cell 7, site 76, O 117 (In2Zn2)", "note": "Its form leaves a lasting rearrangement of the film.", "r²SCAN": 2.53, "LAK": 2.36, "HSE06": 2.71}]}, {"quantity": "the size of ⁶⁷Zn's C_Q at the most changed metal within 4 Å at charge +2, in MHz", "methods_and_checks": ["Plane-wave PAW DFT in VASP 6.6.1, with the potentials In_d, Ga_d_GW, Zn, O and H, at 450 eV, in a periodic amorphous cell of about 72 metal atoms, made self-consistent at the one k-point (¼, ¼, ¼). Each run begins with a rough one in PBEsol, which in a charged cell gives a BRMIX warning, as it starts from neutral atoms. Every run is a single point at a structure that r²SCAN relaxed in our DFT code, in a cell that a learned potential had quenched. A defect's structure is a minimum from a search about one site. It needn't be the lowest there, nor its charge the stable one. The cell has one defect for about 100 O, and a uniform background cancels any charge. Its O are matched to the perfect film's by the least movement, which also names any vacant site, and a distance from the defect is from the nearest of that site and its H. r²SCAN and LAK are meta-GGAs, and HSE06 is a screened hybrid. A quadrupole coupling, as NMR sees it, is C_Q = eQV_zz/h, where V_zz is the largest principal value in size of the electric field gradient at the nucleus, with the atoms at rest and no spin. η is that tensor's asymmetry, from 0 to 1, and near 1 the sign of C_Q means little. Q is 2.85783 for ²H, −25.58 for ¹⁷O, 772 for ¹¹⁵In, 107 for ⁷¹Ga and 122 for ⁶⁷Zn, in mb (Pyykkö, Mol. Phys. 116, 1328, 2018), the last good to 8%. The cores are frozen, so their polarisation is left out. The atoms described are any H, any hydroxyl's O, the nearest metal to any H on metal and, where electrons are trapped, the nearby metal or pair of metals whose spheres gain most s electrons in r²SCAN. Beside an H, those must also match the metals that hold the electrons in our DFT code. If that leaves no O or no metal, the most changed one is added, which is that within 4 Å whose 1s level the defect moves most, up or down. In, Ga and Zn count as bonded to O within 2.65, 2.35 and 2.5 Å, and to H within 2.45, 2.2 and 2.25, and H to O within 1.3. Against PySCF's r²SCAN with all electrons in 11 small molecules, the gradients at In, Ga and Zn were on average 10 to 12% too small with the usual potentials, and 2 to 4% with semicore ones, which free the next s and p shells. With either they were about 4% too small at O, and 3% too large at H. In four cells of amorphous InGaZnO₄, semicore potentials raised In's by 10%, Ga's by 9% and Zn's by 4%. No value here is corrected for that. In five defects' cells with the usual potentials, a cutoff of 600 eV or four k-points moved an element's in r²SCAN by under 1% on average. No larger cell was tried, and no second code has repeated a film. Against seven measured couplings of Zn, Ga and O in crystalline oxides and hydroxides, r²SCAN's median miss was 20%, which misses our bar of 15%, LAK's 20% and HSE06's 18%. r²SCAN's were 20 to 26% too small at three Ga, 43% at the one Zn, and up to 17% too large at three O. With semicore potentials, which we tried afterwards, its median miss was 18%. We found none at In or H, or in a film."], "members": [{"note": "Its form lies over another that a wider search found at its site."}, {"member": "cell 1, site 154, Zn 68 (3 O)", "r²SCAN": 38.6, "LAK": 39.2, "HSE06": 39.2}, {"member": "cell 1, site 99, Zn 55 (4 O)", "r²SCAN": 18.8, "LAK": 19.1, "HSE06": 19.4}, {"member": "cell 2, site 140, Zn 64 (4 O)", "note": "Its form leaves a lasting rearrangement of the film. Its form lies over another that a wider search found at its site.", "r²SCAN": 27.3, "LAK": 27.8, "HSE06": 28.7}, {"note": "Its form leaves a lasting rearrangement of the film.", "r²SCAN": 49.1, "LAK": 50.0, "HSE06": 49.9}, {"r²SCAN": 49.5, "LAK": 50.3, "HSE06": 50.5}, {"member": "cell 3, site 78, Zn 55 (3 O)", "r²SCAN": 54.3, "LAK": 55.3, "HSE06": 55.0}, {"note": "Its form leaves a lasting rearrangement of the film.", "r²SCAN": 24.1, "LAK": 24.5, "HSE06": 24.3}, {"note": "Its form leaves a lasting rearrangement of the film.", "r²SCAN": 39.7, "LAK": 40.3, "HSE06": 40.2}, {"member": "cell 6, site 90, Zn 57 (6 O)", "r²SCAN": 14.4, "LAK": 14.8, "HSE06": 14.6}, {"member": "cell 6, site 99, Zn 49 (4 O)", "r²SCAN": 14.1, "LAK": 14.4, "HSE06": 14.3}, {"member": "cell 7, site 76, Zn 50 (4 O)", "note": "Its form leaves a lasting rearrangement of the film.", "r²SCAN": 28.0, "LAK": 28.6, "HSE06": 28.3}]}, {"quantity": "the size of ¹¹⁵In's C_Q at the most changed metal within 4 Å at charge +2, in MHz", "methods_and_checks": ["Plane-wave PAW DFT in VASP 6.6.1, with the potentials In_d, Ga_d_GW, Zn, O and H, at 450 eV, in a periodic amorphous cell of about 72 metal atoms, made self-consistent at the one k-point (¼, ¼, ¼). Each run begins with a rough one in PBEsol, which in a charged cell gives a BRMIX warning, as it starts from neutral atoms. Every run is a single point at a structure that r²SCAN relaxed in our DFT code, in a cell that a learned potential had quenched. A defect's structure is a minimum from a search about one site. It needn't be the lowest there, nor its charge the stable one. The cell has one defect for about 100 O, and a uniform background cancels any charge. Its O are matched to the perfect film's by the least movement, which also names any vacant site, and a distance from the defect is from the nearest of that site and its H. r²SCAN and LAK are meta-GGAs, and HSE06 is a screened hybrid. A quadrupole coupling, as NMR sees it, is C_Q = eQV_zz/h, where V_zz is the largest principal value in size of the electric field gradient at the nucleus, with the atoms at rest and no spin. η is that tensor's asymmetry, from 0 to 1, and near 1 the sign of C_Q means little. Q is 2.85783 for ²H, −25.58 for ¹⁷O, 772 for ¹¹⁵In, 107 for ⁷¹Ga and 122 for ⁶⁷Zn, in mb (Pyykkö, Mol. Phys. 116, 1328, 2018), the last good to 8%. The cores are frozen, so their polarisation is left out. The atoms described are any H, any hydroxyl's O, the nearest metal to any H on metal and, where electrons are trapped, the nearby metal or pair of metals whose spheres gain most s electrons in r²SCAN. Beside an H, those must also match the metals that hold the electrons in our DFT code. If that leaves no O or no metal, the most changed one is added, which is that within 4 Å whose 1s level the defect moves most, up or down. In, Ga and Zn count as bonded to O within 2.65, 2.35 and 2.5 Å, and to H within 2.45, 2.2 and 2.25, and H to O within 1.3. Against PySCF's r²SCAN with all electrons in 11 small molecules, the gradients at In, Ga and Zn were on average 10 to 12% too small with the usual potentials, and 2 to 4% with semicore ones, which free the next s and p shells. With either they were about 4% too small at O, and 3% too large at H. In four cells of amorphous InGaZnO₄, semicore potentials raised In's by 10%, Ga's by 9% and Zn's by 4%. No value here is corrected for that. In five defects' cells with the usual potentials, a cutoff of 600 eV or four k-points moved an element's in r²SCAN by under 1% on average. No larger cell was tried, and no second code has repeated a film. Against seven measured couplings of Zn, Ga and O in crystalline oxides and hydroxides, r²SCAN's median miss was 20%, which misses our bar of 15%, LAK's 20% and HSE06's 18%. r²SCAN's were 20 to 26% too small at three Ga, 43% at the one Zn, and up to 17% too large at three O. With semicore potentials, which we tried afterwards, its median miss was 18%. We found none at In or H, or in a film."], "members": [{"member": "cell 1, site 120, In 34 (4 O)", "r²SCAN": 167.0, "HSE06": 179.0}, {"member": "cell 2, site 140, from a later search, In 35 (6 O)", "note": "Its form leaves a lasting rearrangement of the film.", "r²SCAN": 238.0, "LAK": 235.0, "HSE06": 251.0}, {"note": "Its form leaves a lasting rearrangement of the film.", "r²SCAN": 283.0, "LAK": 278.0, "HSE06": 301.0}, {"member": "cell 3, site 135, In 14 (4 O)", "r²SCAN": 182.0, "LAK": 178.0, "HSE06": 195.0}, {"member": "cell 3, site 82, In 18 (5 O)", "r²SCAN": 251.0, "LAK": 248.0, "HSE06": 263.0}, {"LAK": 307.0, "HSE06": 329.0}, {"member": "cell 4, site 155, In 17 (5 O)", "r²SCAN": 281.0, "LAK": 278.0}, {"member": "cell 4, site 73, In 24 (5 O)", "note": "Its form leaves a lasting rearrangement of the film.", "r²SCAN": 409.0, "LAK": 402.0, "HSE06": 432.0}, {"member": "cell 5, site 79, In 8 (5 O)", "r²SCAN": 362.0, "LAK": 356.0, "HSE06": 384.0}, {"member": "cell 5, site 82, In 13 (5 O)", "r²SCAN": 323.0, "LAK": 318.0}, {"member": "cell 5, site 86, In 10 (5 O)", "note": "Its form leaves a lasting rearrangement of the film.", "r²SCAN": 200.0, "LAK": 200.0, "HSE06": 216.0}, {"r²SCAN": 388.0, "LAK": 383.0, "HSE06": 408.0}, {"member": "cell 6, site 94, In 29 (5 O)", "note": "Its form leaves a lasting rearrangement of the film.", "r²SCAN": 81.0, "LAK": 81.0, "HSE06": 87.0}, {"LAK": 310.0, "HSE06": 332.0}, {"member": "cell 7, site 112, In 22 (6 O)", "r²SCAN": 188.0, "LAK": 188.0, "HSE06": 200.0}, {"note": "Its form relaxes to another structure in HSE06.", "r²SCAN": 260.0, "LAK": 256.0, "HSE06": 272.0}]}, {"quantity": "the size of ⁷¹Ga's C_Q at a metal with a share of the trapped electrons at charge 0, in MHz", "methods_and_checks": ["Plane-wave PAW DFT in VASP 6.6.1, with the potentials In_d, Ga_d_GW, Zn, O and H, at 450 eV, in a periodic amorphous cell of about 72 metal atoms, made self-consistent at the one k-point (¼, ¼, ¼). Each run begins with a rough one in PBEsol, which in a charged cell gives a BRMIX warning, as it starts from neutral atoms. Every run is a single point at a structure that r²SCAN relaxed in our DFT code, in a cell that a learned potential had quenched. A defect's structure is a minimum from a search about one site. It needn't be the lowest there, nor its charge the stable one. The cell has one defect for about 100 O, and a uniform background cancels any charge. Its O are matched to the perfect film's by the least movement, which also names any vacant site, and a distance from the defect is from the nearest of that site and its H. r²SCAN and LAK are meta-GGAs, and HSE06 is a screened hybrid. A quadrupole coupling, as NMR sees it, is C_Q = eQV_zz/h, where V_zz is the largest principal value in size of the electric field gradient at the nucleus, with the atoms at rest and no spin. η is that tensor's asymmetry, from 0 to 1, and near 1 the sign of C_Q means little. Q is 2.85783 for ²H, −25.58 for ¹⁷O, 772 for ¹¹⁵In, 107 for ⁷¹Ga and 122 for ⁶⁷Zn, in mb (Pyykkö, Mol. Phys. 116, 1328, 2018), the last good to 8%. The cores are frozen, so their polarisation is left out. The atoms described are any H, any hydroxyl's O, the nearest metal to any H on metal and, where electrons are trapped, the nearby metal or pair of metals whose spheres gain most s electrons in r²SCAN. Beside an H, those must also match the metals that hold the electrons in our DFT code. If that leaves no O or no metal, the most changed one is added, which is that within 4 Å whose 1s level the defect moves most, up or down. In, Ga and Zn count as bonded to O within 2.65, 2.35 and 2.5 Å, and to H within 2.45, 2.2 and 2.25, and H to O within 1.3. Against PySCF's r²SCAN with all electrons in 11 small molecules, the gradients at In, Ga and Zn were on average 10 to 12% too small with the usual potentials, and 2 to 4% with semicore ones, which free the next s and p shells. With either they were about 4% too small at O, and 3% too large at H. In four cells of amorphous InGaZnO₄, semicore potentials raised In's by 10%, Ga's by 9% and Zn's by 4%. No value here is corrected for that. In five defects' cells with the usual potentials, a cutoff of 600 eV or four k-points moved an element's in r²SCAN by under 1% on average. No larger cell was tried, and no second code has repeated a film. Against seven measured couplings of Zn, Ga and O in crystalline oxides and hydroxides, r²SCAN's median miss was 20%, which misses our bar of 15%, LAK's 20% and HSE06's 18%. r²SCAN's were 20 to 26% too small at three Ga, 43% at the one Zn, and up to 17% too large at three O. With semicore potentials, which we tried afterwards, its median miss was 18%. We found none at In or H, or in a film."], "members": [{"member": "cell 1, site 154, Ga 41 (3 O)", "r²SCAN": 10.8, "LAK": 11.4, "HSE06": 11.4}, {"r²SCAN": 19.9, "LAK": 20.8, "HSE06": 21.2}, {"member": "cell 3, site 135, Ga 45 (3 O)", "r²SCAN": 9.8, "LAK": 11.1, "HSE06": 9.9}, {"member": "cell 3, site 78, Ga 41 (3 O)", "r²SCAN": 10.8, "LAK": 11.8, "HSE06": 11.6}, {"note": "Its form leaves a lasting rearrangement of the film.", "r²SCAN": 15.1, "LAK": 16.6, "HSE06": 15.9}, {"member": "cell 7, site 76, Ga 36 (3 O)", "r²SCAN": 20.3, "LAK": 22.1, "HSE06": 21.6}], "agreement": {"margin": 0.2, "all methods": {"on_each_member's_sign": {"agree": 6, "disagree": 0}, "on_each_pair's_order": {"agree": 14, "disagree": 0, "too_close_to_tell": 1}}, "LAK against r²SCAN": {"on_each_member's_sign": {"agree": 6, "disagree": 0}, "on_each_pair's_order": {"agree": 14, "disagree": 0, "too_close_to_tell": 1}, "mean_difference": 1.18, "mean_absolute_difference_as_percent_of_the_mean_size": 8.2, "mean_absolute_difference_in_changes_between_members_as_percent_of_their_mean_size": 9.6}, "HSE06 against r²SCAN": {"on_each_member's_sign": {"agree": 6, "disagree": 0}, "on_each_pair's_order": {"agree": 14, "disagree": 0, "too_close_to_tell": 1}, "mean_difference": 0.817, "mean_absolute_difference_as_percent_of_the_mean_size": 5.7, "mean_absolute_difference_in_changes_between_members_as_percent_of_their_mean_size": 9.6}}}]}